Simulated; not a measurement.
{"formula": "Zn3MnSe4", "space_group": "P-43m", "property": "magnetocrystalline anisotropy and orbital moments", "method": {"name": "r²SCAN with spin–orbit coupling, in the projected form, by second variation", "program": "dft", "known_error": "On insulators with first-row d³ or high-spin d⁵ ions in our tests, it missed the measured anisotropy by up to 0.35 meV per magnetic atom. On eight of those in the DFT code, second variation missed by up to 0.13 meV, which was half of that crystal's measured value, and gave the wrong sign for one with a tiny anisotropy. r²SCAN has no unique form for spins that can tilt. On 60 random magnets with small cells, in the DFT code but with older PAW data and coarser k-meshes, the spin–orbit part in its multicollinear form, which we trust less, differed from the projected form's by a median of 21%, and had the other sign for 6. In the projected form, second variation came within 10% of self-consistent runs for 56 of the 58 of those that had both."}, "notes": ["The anisotropy is for 0 K, and includes the dipolar energy. We haven't tested the orbital moments against measurements.", "The remaining notes are on the crystal's structure and ground state.", "r²SCAN can choose the wrong magnetic order, or give one to a crystal that really has none."], "caution": "The crystal's structure or ground state is in some doubt; see the notes after the results.", "values": {"anisotropy_constant_MJ_per_m3": -0.021, "anisotropy_energy_meV_per_magnetic_atom": -0.024, "easy_plane_at_right_angles_to": "c", "direction_is_clear_of_the_known_error": false, "orbital_moments_μB": {"spins along c": {"Mn": 0.02, "Se": 0.003}, "spins along a": {"Mn": 0.019, "Se": 0.003}}}, "structure": {"cell": {"a": 5.735}, "sites": [["Zn", "3c", 0, 0.5, 0.5], ["Mn", "1b", 0.5, 0.5, 0.5], ["Se", "4e", 0.2447, 0.2447, 0.2447]], "relaxed_in": "r²SCAN", "starting_structure": "a calculated one from the Alexandria database"}, "ground_state": {"method": "r²SCAN", "program": "dft", "energy_above_hull_meV_per_atom": 123, "magnetic_order": "antiferromagnetic"}, "notes_on_the_results": {"notes": ["In the calculated order, spins are opposed in 1/3 of the Mn–Mn pairs at 5.73 Å and in 2/3 at 8.11 Å. The real crystal's pattern can be another.", "Spin–orbit coupling is added to the collinear state by second variation. In r²SCAN the spin moments within atomic spheres are Mn ±4.14, Se ±0.06 μB. Without spin–orbit coupling, and on a rough k-mesh, the gap is about 1.8 eV.", "The spins come out lying in the plane at right angles to c. Along c they cost 0.0243 meV per magnetic atom more, so K = −0.0206 MJ/m³, to within about 0.0001 from the k-points and their smearing. K is less than semilocal functionals usually miss by in an insulator, so which direction is easier isn't settled. The order has less symmetry than the crystal, and this is for the domain whose spins are reversed by the shortest step along c and kept by that along a.", "In meV per magnetic atom, the energy along a less that along c is made of +0.025 from spin–orbit coupling in second variation and −0.049 from the dipolar fields between the atoms (without a sample's shape). Half the change in each element's spin–orbit energy is Zn +0.002, Mn +0.002, Se +0.020. That splits what two elements cause together equally between them, and would add up to the first part if second order were exact.", "Orbital moments are means over a site's atoms, projected on orthogonalised (Löwdin) atomic orbitals, in second variation, and positive where parallel to the atom's spin.", "The dipolar part is summed over the spin density of the run without spin–orbit coupling. It leaves out each atom's field on itself, taking an atom to be all the points that lie nearest to it.", "In its projected form, r²SCAN sees the spin density only along the direction that is being tested, so a tilt of the spins away from that direction has no exchange field.", "The finest k-mesh has 256 points, with a smearing of 0.05 eV. The directions are compared by their free energies at that smearing. The PAW data and the cutoff, of 528 eV, are the defaults of the DFT code.", "The remaining notes are on the crystal's structure and ground state.", "Another structure of this formula, one built by analogy with a form of MgZn₃Se₄, in space group I-42m, lies 110 meV per atom below the crystal.", "Without a U, the gap in r²SCAN of a compound with moments on an open d shell can be several times too narrow."]}, "run_times": {"this_property": ["r²SCAN single point (16 atoms, 32 k-points, spin-polarised): 25 s on 4 vCPUs (Intel Xeon).", "NumPy and SciPy, dipolar sum over the spin density: 13 s on 4 vCPUs (Intel Xeon).", "r²SCAN single point with force-theorem magnetic anisotropy, continued from the converged state, 2 runs (16 atoms, 32 k-points, spin-polarised): 87 s and 3.3 min (256-point k-mesh for the non-self-consistent bands) on 4 vCPUs (Intel Xeon).", "Together these used 21 vCPU-minutes."]}}